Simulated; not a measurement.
{"formula": "Nb2MoCr", "space_group": "Imma", "property": "Bader charges", "method": {"name": "r²SCAN, with Bader's analysis of the density", "program": "our DFT code", "known_error": "In our tests on over 100 crystals, our DFT code's and VASP's mean charges of an element differed by 0.01 e in the median, and by about 0.3 e at most, in perchlorates, where our DFT code's match a calculation with all the electrons."}, "notes": ["A Bader charge is not an oxidation state: in a salt it's usually smaller, and in an alloy it also counts how the atoms share the space.", "Our own script averages the atoms' charges, and gives any maximum of the density on a bond between two like atoms of a non-metal or metalloid to those atoms.", "Electrons between the atoms, as in an electride, count as an atom's unless the density has a maximum there.", "The remaining notes are on the crystal's structure and ground state.", "r²SCAN puts the magnetic metals Cr, Fe and Co too low in energy beside many of their compounds, so one that has been made can seem unstable, most of all where that element is among its competing phases.", "r²SCAN can give a metal moments that are too large, or that the real one lacks, and can choose the wrong order."], "values": {"mean_charges_e": {"Nb": 0.43, "Mo": -0.54, "Cr": -0.31}, "mean_basin_volumes_Å3": {"Nb": 15.7, "Mo": 17.8, "Cr": 14.1}}, "structure": {"cell": {"a": 3.162, "b": 4.475, "c": 17.882}, "sites": [["Nb", "4e", 0, 0.25, 0.0586], ["Nb", "4e", 0, 0.25, 0.8186], ["Mo", "4e", 0, 0.25, 0.3119], ["Cr", "4e", 0, 0.25, 0.5599]], "relaxed_in": "r²SCAN", "starting_structure": "a calculated one from the Alexandria database"}, "ground_state": {"method": "r²SCAN", "program": "our DFT code", "energy_above_hull_meV_per_atom": 111, "magnetic_order": "ferromagnetic"}, "run_times": {"this_property": ["Our DFT code, r²SCAN single point with Bader charges (8 atoms, 768 k-points, spin-polarised): 53 s on 16 vCPUs (Intel Xeon)."]}}